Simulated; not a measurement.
{"formula": "CaZnSn", "space_group": "P6_3mc", "property": "vacancy", "of": {"defect": "Zn vacancy", "charge": 0}, "method": {"name": "r²SCAN supercell, relaxed in a fixed cell", "program": "dft", "known_error": "In 25 pure metals the vacancy's energy was 0.3 eV from the measured one on average and up to 1.1 eV off; no alloy or metallic compound was checked, and of magnetic compounds only two oxides, whose O vacancies were 0.3 and 0.9 eV too high."}, "notes": ["It is in a supercell of 48 atoms that repeats every 9.3 Å.", "Its cell was run without spin, so no moment was looked for. The defect shifts the Fermi level of so small a cell, so the energy can lie 0.5 eV above a lone defect's.", "In the compound the chemical potential of Zn is at most its element's, and wherever it is lower, the vacancy costs less by as much.", "The values leave out spin–orbit coupling."], "caution": "Some of these results are doubtful; see the notes after them.", "structure": {"cell": {"a": 4.644, "c": 7.579}, "sites": [["Ca", "2a", 0, 0, 0], ["Zn", "2b", "1/3", "2/3", 0.1882], ["Sn", "2b", "1/3", "2/3", 0.7802]], "relaxed_in": "r²SCAN", "starting_structure": "a measured one from the Crystallography Open Database"}, "values": {"formation_energy_with_its_atom_put_in_its_element_eV": 0.85, "the_same_with_no_atom_moved_eV": 1.14, "element_as": "hcp Zn (space group P6_3/mmc)", "change_of_net_moment_muB": null}, "ground_state": {"method": "r²SCAN", "program": "dft", "energy_above_hull_meV_per_atom": 0, "magnetic_order": "none"}, "notes_on_the_results": {"notes": ["Relaxing moves the nearest atoms: 4 Sn by up to 0.20 Å outwards; 3 Ca by 0.25 Å inwards.", "One Sn lies 8.7 Å away, about as far as the supercell reaches, yet its bond to one Zn, which is 6.6 Å from the defect, goes from 3.09 to 3.20 Å. So the distortion may be that of the defect and its copies together, and a lone one's may differ. A learned potential (PET-OMat) gave DFT its first guess, and found no other low minimum by pushing the atoms around this vacancy."]}, "run_times": {"this_property": ["The learned potential PET-OMat, relaxations of a supercell with a vacancy (47 atoms, 1 defect position): 36 s on 16 vCPUs (AMD EPYC).", "r²SCAN relaxation in a fixed cell, 2 runs (18 k-points): 23 s (48 atoms, 4 steps) and 34 s (47 atoms, 5 steps) on 16 vCPUs (AMD EPYC).", "r²SCAN single point, 2 runs (6 atoms): 10 s (144 k-points) and 28 s (1,568 k-points) on 4 vCPUs (AMD EPYC).", "r²SCAN single point, 2 runs (47 atoms): 25 s (18 k-points) and 76 s (196 k-points) on 16 vCPUs (AMD EPYC).", "Together these used 54 vCPU-minutes.", "Its runs, timed or not, include those on the perfect crystal, but not any shared ones behind its element's energy."]}}